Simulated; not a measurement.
{"film": "amorphous InGaZnO₄ of low density (5.24 g/cm³)", "defect": "an oxygen vacancy", "method": "Plane-wave PAW DFT in VASP 6.6.1, with the potentials In_d, Ga_d_GW, Zn, O and H, at 450 eV, in a periodic amorphous cell of about 72 metal atoms, made self-consistent at the one k-point (¼, ¼, ¼). Each run begins with a rough one in PBEsol, which in a charged cell gives a BRMIX warning, as it starts from neutral atoms. Every run is a single point at a structure that r²SCAN relaxed in our DFT code, in a cell that a learned potential had quenched. A defect's structure is a minimum from a search about one site. It needn't be the lowest there, nor its charge the stable one. The cell has one defect for about 100 O, and a uniform background cancels any charge. Its O are matched to the perfect film's by the least movement, which also names any vacant site, and a distance from the defect is from the nearest of that site and its H. r²SCAN and LAK are meta-GGAs, and HSE06 is a screened hybrid. A shift is a core electron's binding energy, as XPS sees it, less its element's mean in the perfect cell. An initial-state shift has no hole, and is that of the depth of r²SCAN's 1s level, for the metals too. A shift with the hole comes from the cost in total energy of taking an electron from one atom's O 1s, In 3d, Ga 2p or Zn 2p shell and out of the cell, while the valence electrons relax, without spin, and the atoms and the other core electrons are held. That cost less the 1s level's depth is set against its mean over eight O, or two atoms of that metal, drawn at random from the perfect cell, and the difference is added to the initial-state shift. A defect's cell is aligned with the perfect one on the levels of the half of the atoms that lie furthest from the defect. The atoms described are any hydroxyl's O, the nearest metal to any H on metal and, where electrons are trapped, the nearby metal or pair of metals whose spheres gain most s electrons in r²SCAN. Beside an H, those must also match the metals that hold the electrons in our DFT code. If that leaves no O or no metal, the most changed one is added, which is that within 4 Å whose 1s level the defect moves most, up or down. In, Ga and Zn count as bonded to O within 2.65, 2.35 and 2.5 Å, and to H within 2.45, 2.2 and 2.25, and H to O within 1.3.", "film's_making": "The film is modelled by 8 cubic, periodic and stoichiometric cells of 168 atoms, with no surface and no hydrogen of their own. A learned potential cooled each from a melt, at 10 K/ps from 1,900 to 700 K, in a swollen box that it then released, which left it less dense, with wider voids. r²SCAN relaxed the cells to zero pressure, though a cube keeps a shear stress of about 1 GPa, and aged them: it put a vacancy (neutral, and +2) or a proton at each O, or a hydride beside each metal atom, relaxed, undid that and relaxed again, and kept any form that was over 0.04 eV lower with no O–O or metal–metal bond. A wider search can still find lower ones. A sputtered or ALD film isn't made so, and its structure may differ.", "known_errors": "An initial-state shift can have the wrong sign beside a defect: in our first 450 or so defects, r²SCAN's hole added 0.4 to 1.0 eV at a hydroxyl, and took 0.3 to 1.0 eV from a metal with trapped electrons, 0.2 ± 0.1 from a hydride's metal and 0.1 ± 0.2 from an O beside a vacancy. Beside a charged defect that was alone, with no free carriers, the shifts would be roughly 0.2 eV higher for each positive charge and lower for each negative one, which can be 100% of them, and that isn't added. The few drawn atoms leave the zero of the shifts with a hole unsure by about 0.04 eV, or 8% of a shift of 0.5 eV. In five defects' cells, a cutoff of 600 eV or four k-points moved r²SCAN's shifts by at most 0.01 eV, or 2% of their mean size. Between gases, such shifts were within about 5% of those of PySCF with all electrons, though each metal had only two or three gases. No larger cell was tried, and no second code has repeated a film.", "lab_check": "Against hydroxyls' measured O 1s shifts in eight crystalline hydroxides and oxyhydroxides, r²SCAN's were 14% (0.16 eV) off on average, mostly too small, which passes our bar of 25%. LAK's and HSE06's were 12% off. In amorphous InGaZnO₄, ZnGa₂O₄ and ZnAl₂O₄, seven separations of O 1s from a metal's line, less the same in that metal's own oxide, were 92% (0.23 eV) off in r²SCAN, which misses that bar, though the sources themselves scatter by 0.1 to 0.3 eV. The shifts of metal–metal bonds in GaSe and InSe had the right sign and were 33% too small, but are too few for a test. No shift at a vacancy or a hydride was checked.", "series": "XPS shifts: oxygen vacancies in amorphous InGaZnO₄ of low density (5.24 g/cm³)", "cell": {"name": "cell 3, site 140", "atoms_with_no_defect": "In24 Ga24 Zn24 O96", "side_Å": 13.47, "film's_density_g/cm³": 5.24}, "charge": "+2", "metals_about_the_vacant_site_in_the_perfect_film": "Ga2Zn", "atoms_within_4_Å_of_the_defect_or_described_below,_by_their_numbers_in_this_cell,_xyz_in_Å": "the vacant site: 0.00 0.00 0.00; O 133: -0.87 -0.45 1.47; Ga 46: 0.78 -1.33 0.88; Ga 34: -0.68 1.42 1.27; Zn 70: 1.90 1.28 -0.42; O 93: 0.49 2.34 0.25; O 159: 1.17 -1.98 -0.79; O 158: 2.19 -0.07 1.19; Zn 49: 1.07 -1.08 -2.55; O 105: 2.14 0.36 -2.09; O 117: 0.35 1.69 2.85; O 140: -2.37 2.05 1.43; O 144: 0.91 -2.72 2.08; Zn 51: 1.96 0.54 3.12; Ga 40: -2.08 -0.65 3.07", "about_this_form": ["The film doesn't go back once this defect is undone, so its changes include a lasting rearrangement."], "atoms": [{"line": "O 1s of atom 133", "is": "the most changed O within 4 Å", "neighbours_(and_how_many_O_each_metal_has)": "Ga at 1.89 Å (4 O), Ga at 1.96 Å (4 O), Ga at 2.01 Å (4 O)", "from_the_defect_Å": 1.77, "in_the_perfect_film": "Ga at 1.82 Å (4 O), Ga at 1.85 Å (4 O), In at 2.29 Å (5 O)", "moved_from_there_Å": 1.12, "initial-state_shift_in_r²SCAN_eV": 0.73, "of_which_the_change_from_the_perfect_film_eV": 0.74, "shift_with_the_hole_eV": {"r²SCAN": 0.69, "LAK": 0.72, "HSE06": 0.74}}, {"line": "Ga 2p of atom 46", "is": "the most changed metal within 4 Å", "neighbours": "O at 1.83, 1.84, 1.92 and 1.96 Å; nearest metal Zn at 3.12 Å", "from_the_defect_Å": 1.78, "in_the_perfect_film": "O at 1.80, 1.85, 1.89 and 1.90 Å; nearest metal Zn at 2.77 Å", "moved_from_there_Å": 0.46, "initial-state_shift_in_r²SCAN_eV": 0.41, "of_which_the_change_from_the_perfect_film_eV": 0.39, "shift_with_the_hole_eV": {"r²SCAN": 0.36, "LAK": 0.38, "HSE06": 0.4}}], "other_atoms_within_4_Å": {"columns": "the atom (and its neighbours), its distance from the defect in Å, its initial-state shift in r²SCAN, and the change in that from the perfect film, in eV", "rows": ["Ga 34 (4 O) 2.02 -0.03 -0.09", "Zn 70 (4 O) 2.32 0.23 0.35", "O 93 (GaZn2, was InZn2) 2.41 -0.33 0.26", "O 159 (GaZn2) 2.43 -0.02 0.22", "O 158 (InGaZn2) 2.50 0.55 0.43", "Zn 49 (4 O) 2.97 0.44 0.26", "O 105 (InZn2) 3.01 -0.09 -0.05", "O 117 (Ga2Zn2) 3.34 0.12 -0.62", "O 140 (Ga2Zn) 3.45 -0.07 -0.06", "O 144 (InGa2) 3.54 0.33 -0.15", "Zn 51 (4 O) 3.72 0.30 0.35", "Ga 40 (4 O) 3.77 0.31 0.38"]}, "initial-state_shifts_in_r²SCAN_of_the_cell's_95_O": {"mean_change_from_the_perfect_film_of_the_8_within_4_Å_eV": 0.1, "greatest_eV": {"here": 0.92, "at_the_same_sites_in_the_perfect_film": 1.15}, "number_over_+0.8_eV": {"here": 6, "at_the_same_sites_in_the_perfect_film": 4}}, "rough_addition_to_the_shifts_beside_the_defect_if_it_were_alone,_with_no_background_or_free_carriers,_as_a_point_charge_in_the_film's_calculated_static_permittivity_eV": 0.5, "mean_seconds_for_one_hole_on_16_vCPUs,_with_the_last_two_starting_from_r²SCAN's_orbitals": {"the start in PBEsol": 250, "r²SCAN": 446, "LAK": 540, "HSE06": 2506}, "run_times": ["r²SCAN ground state, with core levels and field gradients, in VASP, 2 runs (167 to 168 atoms): 922 to 925 s each on 16 vCPUs (AMD EPYC, Intel Xeon).", "single points with a core hole in r²SCAN, then LAK, then HSE06, in VASP, 2 runs (167 atoms): 3,647 to 3,840 s each on 16 vCPUs (AMD EPYC, Intel Xeon).", "LAK ground state, with core levels and field gradients, in VASP (167 atoms): 774 s on 16 vCPUs (Intel Xeon).", "HSE06 ground state, with core levels and field gradients, in VASP (167 atoms): 4,088 s on 16 vCPUs (AMD EPYC)."]}